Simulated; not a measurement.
{"formula": "Sc6CoAl2", "space_group": "P-62m", "property": "plasma frequency and Fermi velocity", "method": {"name": "r²SCAN", "program": "The DFT code and BoltzTraP2 26.3.1", "known_error": "In our tests on 28 metals, its plasma frequencies missed the measured ones by 13% in the median and were mostly too high, most of all in the magnets Fe and FeSn, at 1.7 and 2.6 times the measured."}, "notes": ["BoltzTraP2 interpolated the bands from 100 irreducible k-points. The sums over the Fermi surface are at 300 K, without spin–orbit coupling. The plasma frequency is Drude's, unscreened. All electrons are taken to have one mean free path λ, which isn't calculated. Correlations that make electrons heavier are left out.", "These are the figures of the magnetic order that is given, and can change much with that order.", "The remaining notes are on the crystal's structure and ground state.", "r²SCAN puts the magnetic metals Cr, Fe and Co too low in energy beside many of their compounds, so one that has been made can seem unstable, most of all where that element is among its competing phases.", "r²SCAN can give a metal moments that are too large, or that the real one lacks, and can choose the wrong order."], "values": {"plasma_frequency_eV": 2.57, "rms_fermi_velocity_1e5_m_per_s": 3.12, "resistivity_times_mean_free_path_1e-16_ohm_m2": 25.8, "lowest_plasma_frequency_eV": 1.59, "highest_plasma_frequency_eV": 3.84, "resistivity_times_mean_free_path_along_best_axis_1e-16_ohm_m2": 12.5, "resistivity_times_mean_free_path_along_worst_axis_1e-16_ohm_m2": 54.9, "spin_polarisation_of_current_percent": 17}, "structure": {"cell": {"a": 8.013, "c": 3.393}, "sites": [["Sc", "3f", 0.394, 0, 0], ["Sc", "3g", 0.753, 0, 0.5], ["Co", "1a", 0, 0, 0], ["Al", "2d", "1/3", "2/3", 0.5]], "relaxed_in": "r²SCAN", "starting_structure": "a calculated one from the Open Quantum Materials Database"}, "ground_state": {"method": "r²SCAN", "program": "dft", "energy_above_hull_meV_per_atom": 37, "magnetic_order": "ferromagnetic"}, "notes_on_the_results": {"notes": ["The plasma frequency is 1.59 eV in the ab plane and 3.84 along c, with a root mean square of 2.57.", "The resistivity times λ is 54.9 × 10⁻¹⁶ Ω m² in the ab plane and 12.5 along c, with a harmonic mean of 25.8.", "The mean plasma frequency is 1.96 eV for the majority spin and 1.65 eV for the minority spin, which add in squares. In these sums the two spins have 0.47 and 0.07 states per eV and atom, with root-mean-square velocities of 2.56 and 5.62 × 10⁵ m/s. With one relaxation time, the current's spin polarisation is 17%, in favour of the majority spin."]}, "run_times": {"this_property": ["r²SCAN single point with band energies, 3 runs (9 atoms, 540 k-points, spin-polarised): from 24 s (bands at 56 k-points) to 47 s (bands at 320 k-points) on 16 vCPUs (AMD EPYC), summing to 96 s.", "BoltzTraP2, band interpolation and Boltzmann transport, 2 runs (9 atoms, 19 bands): 6 s (56 irreducible k-points) and 6 s (100 irreducible k-points) on 4 vCPUs (Intel Xeon).", "Together these used 26 vCPU-minutes."]}}